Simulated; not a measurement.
{"conductor": "TiSi2 (C54)", "space_group": "Fddd", "boundary": "(101) twin boundary", "disorientation_deg": 59, "guest": "Cl in place of Ti", "series": ["The resistance that guests add to the (101) twin boundary of TiSi2 (C54)", "The resistance that Cl adds to conductors' grain boundaries"], "method": "Landauer transmission at zero bias between two semi-infinite perfect crystals, from plane-wave PAW DFT in our DFT code, in r²SCAN, PBEsol and LAK (the meta-GGA of Lebeda, Aschebrock and Kümmel), all on one structure. The junction's potential comes from a slab of 138 atoms, with about 15 Å or more of each crystal, k-points that span 38 Å or more, a Gaussian smearing of 0.1 eV and no search for lower electronic states. Each crystal's potential comes from a bulk run of its own. The plane waves fade out smoothly around 360 eV in r²SCAN, 390 eV in PBEsol and 570 eV in LAK. The conductance per area, G, is averaged over the electrons' energies at 300 K, with the atoms at rest, and is summed over 640 inequivalent k-points in r²SCAN, which the program refined. With G₁ and G₂ the perfect crystals' ballistic conductances, the specific resistance is 1/G − (1/G₁ + 1/G₂)/2, a formula that takes the arriving electrons' directions to be randomised. 1 fΩ m² is 10⁻¹⁵ Ω m². Those sizes and methods are of the cell with 2.49 guests per nm². The clean boundary has the same cutoffs, in its own repeat.", "structure_found_by": "The clean boundary is flat, ordered and at 0 K. 928 trials on interatomic potentials, ranked by the learned potential PET-MAD, proposed its forms, at the crystal's own composition. r²SCAN relaxed the best in a periodic bicrystal, whose boundaries are about 14 Å apart, and this is the lowest that ended soundly, or the simplest that ties with it. It was then set between two perfect crystals at r²SCAN's lattice, which were held at the offset of that bicrystal's grains, and r²SCAN relaxed the 19 Å between them again, in a slab with about 7 Å or more of each. At 1.24 guests per nm², a learned potential proposed the guest's sites, r²SCAN relaxed 6 of them, and the lowest sound one was taken. Each denser cell starts from that site in a smaller repeat, with no new search, so it needn't be the lowest form at its coverage, and whether it would form wasn't calculated. Every cell was relaxed as a bicrystal with guests at one of its two boundaries, whose grains could part and slide, and then between perfect crystals as the clean one was. The guests are an ordered array, and not a random one. The dilute guest had no moment over 0.1 μB, so no cell has spin.", "tests": "On 15 ordered grain boundaries in 11 conductors, 25 Å of each crystal in the slab changed the resistance by at most 0.5%. Relaxing a region about 10 Å thicker around each of those boundaries changed its resistance by at most 2%. As a second code, SIESTA with TBtrans repeated 200 of our smaller ordered boundaries in PBEsol, on the same structures and by the same formula. Of those, 95 had a guest, and 183 were drawn at random. It gave no result on 2 more. Our DFT code's whole resistance differed from SIESTA's by a median 1.3%, and by at most 20%. In seven null tests, in which the guest was the host's own atom in a shaken supercell, the resistance came within 1.5% of the clean boundary's, and our margin for a real change is twice that. Without the refined run, what the guests add in the main method moved by a median 0.2% of the clean boundary's resistance, and by at most 3%, in 51 cells of 19 cases. A null test at copper's coherent twin was then 3.6% off, so without that run the margin is 7% at a boundary that reflects under a tenth.", "lab_check": "We found no usable measurement of what a known amount of an impurity adds to a boundary's resistance. On elemental metals' clean boundaries this method missed its lab check, as in earlier studies, since real polycrystals resisted up to several times as much.", "the_dilute_site": {"about": "In r²SCAN, PBEsol and RPBE, on r²SCAN's structures, scaled to each method's lattice, at a fixed length and at 0 K. A negative energy favours the boundary over the guest's lowest such site in the bulk. In 20 tests, twice the area moved such an energy by about 0.04 eV on average (3 to 6% of the mean size), and by 0.2 eV at most. The lab check above isn't of these energies.", "sort": "in place of Ti", "distance_from_the_boundary's_plane_A": 2.98}, "by_coverage": [{"guests_per_nm2": 1.24, "guests'_spacing_along_their_rows_and_between_those_A": [9.6, 8.4], "doubts": ["Some of these results are doubtful; see the notes after them."], "results": {"r²SCAN": {"specific_resistance_fOhm_m2": 1.58, "conductance_per_fOhm_m2": 0.319, "perfect_crystal's_ballistic_conductance_per_fOhm_m2": 0.643, "percent_of_channels_reflected": 50.4, "program's_estimate_of_the_k_sum's_error_in_the_conductance_percent": 0.8}, "PBEsol": {"specific_resistance_fOhm_m2": 1.56, "conductance_per_fOhm_m2": 0.3206, "perfect_crystal's_ballistic_conductance_per_fOhm_m2": 0.643, "percent_of_channels_reflected": 50.1, "program's_estimate_of_the_k_sum's_error_in_the_conductance_percent": 0.8}, "LAK": {"specific_resistance_fOhm_m2": 1.56, "conductance_per_fOhm_m2": 0.322, "perfect_crystal's_ballistic_conductance_per_fOhm_m2": 0.647, "percent_of_channels_reflected": 50.2, "program's_estimate_of_the_k_sum's_error_in_the_conductance_percent": 0.8}}, "clean_boundary's_specific_resistance_fOhm_m2": {"r²SCAN": 0.982, "PBEsol": 0.97, "LAK": 0.965}, "added_resistance_fOhm_m2": {"r²SCAN": 0.598, "PBEsol": 0.594, "LAK": 0.595}, "added_as_percent_of_the_clean": {"r²SCAN": 61, "PBEsol": 61, "LAK": 62}, "agreement": "All 3 methods with a value have it raise the resistance, by 61% to 62%.", "in_r²SCAN": {"guest's_neighbours_within_1.25_times_its_shortest_bonds_A": {"Si": [2.31, 2.38, 2.58, 2.63, 2.85, 2.87], "Ti": [2.52]}, "widening_over_the_clean_boundary_A": 0.04, "grains'_slide_from_the_start_A": 0.04, "largest_change_in_a_distance_under_3.5_A_from_the_start_A": 0.01, "guest's_Bader_charge_e": -0.9}, "notes_on_the_results": {"doubts": ["In r²SCAN and PBEsol and LAK this cell or the clean one lacks the second, refined self-consistent run, so their difference is less sure."]}}, {"guests_per_nm2": 2.49, "guests'_spacing_along_their_rows_and_between_those_A": [4.9, 8.2], "doubts": ["Some of these results are doubtful; see the notes after them."], "results": {"r²SCAN": {"specific_resistance_fOhm_m2": 2.16, "conductance_per_fOhm_m2": 0.2693, "perfect_crystal's_ballistic_conductance_per_fOhm_m2": 0.643, "percent_of_channels_reflected": 58.1, "program's_estimate_of_the_k_sum's_error_in_the_conductance_percent": 0.7}, "PBEsol": {"specific_resistance_fOhm_m2": 2.08, "conductance_per_fOhm_m2": 0.2751, "perfect_crystal's_ballistic_conductance_per_fOhm_m2": 0.643, "percent_of_channels_reflected": 57.2, "program's_estimate_of_the_k_sum's_error_in_the_conductance_percent": 0.7}, "LAK": {"specific_resistance_fOhm_m2": 2.16, "conductance_per_fOhm_m2": 0.2698, "perfect_crystal's_ballistic_conductance_per_fOhm_m2": 0.647, "percent_of_channels_reflected": 58.3, "program's_estimate_of_the_k_sum's_error_in_the_conductance_percent": 0.7}}, "clean_boundary's_specific_resistance_fOhm_m2": {"r²SCAN": 0.982, "PBEsol": 0.97, "LAK": 0.965}, "added_resistance_fOhm_m2": {"r²SCAN": 1.18, "PBEsol": 1.11, "LAK": 1.2}, "added_as_percent_of_the_clean": {"r²SCAN": 120, "PBEsol": 114, "LAK": 124}, "agreement": "All 3 methods with a value have it raise the resistance, by 114% to 124%.", "in_r²SCAN": {"guest's_neighbours_within_1.25_times_its_shortest_bonds_A": {"Si": [2.25, 2.54, 2.6, 2.71, 2.74, 2.8], "Ti": [2.48]}, "widening_over_the_clean_boundary_A": 0.16, "grains'_slide_from_the_start_A": 0.16, "largest_change_in_a_distance_under_3.5_A_from_the_start_A": 0.36, "guest's_Bader_charge_e": -0.88}, "notes_on_the_results": {"doubts": ["In r²SCAN and PBEsol and LAK this cell or the clean one lacks the second, refined self-consistent run, so their difference is less sure."]}}], "the_boundary": {"about": "In r²SCAN, for the clean boundary in the periodic bicrystal. A bond joins unlike atoms within 3.47 Å. An atom is disturbed if its neighbours lie, as a root mean square, over a tenth of the shortest bond from their places in either grain.", "lattice_constants_A": [4.779, 8.228, 8.521], "energy_J_m2": 0.306, "excess_volume_A3_per_A2": -0.12, "repeat's_area_A2": 40.2, "the_boundary's_plane_is": "a mirror", "disturbed_atoms_per_nm2": 14.9, "net_bonds_missing_per_nm2": 0.0, "shortest_distances_A": {"bicrystal": {"Si–Si": 2.5, "Si–Ti": 2.52, "Ti–Ti": 3.14}, "bulk": {"Si–Si": 2.52, "Si–Ti": 2.55, "Ti–Ti": 3.19}}}, "structure_at_2.49_guests_per_nm2": {"guest's_place_among_the_atoms_between_counted_from_0": 18, "repeat_in_the_plane_A": [[8.228, 0.0, 0.0], [0.0, 4.885, 0.0]], "lower_crystal": {"fills_the_heights_below_A": 5.121, "vectors_A": [[0.0, 4.885, 0.0], [-8.228, 0.0, 0.0], [4.114, -1.1688, 2.0841]], "atoms_A": [["Ti", 13.365, 5.637, 12.416], ["Ti", 11.308, 4.364, 10.332], ["Si", 7.914, 3.09, 8.248], ["Si", 10.588, 3.09, 8.248], ["Si", 8.531, 4.364, 10.332], ["Si", 14.085, 4.364, 10.332]]}, "atoms_between_A": [["Ti", 1.022, 4.261, 6.171], ["Ti", 3.091, 1.816, 6.168], ["Si", 0.313, 1.814, 6.121], ["Si", 5.855, 1.814, 6.162], ["Si", 3.816, 4.256, 6.148], ["Si", 6.463, 4.262, 6.155], ["Si", 7.849, 3.061, 8.157], ["Si", 1.814, 0.777, 8.174], ["Si", 2.385, 3.158, 8.23], ["Ti", 7.162, 0.637, 8.26], ["Si", 4.401, 0.627, 8.263], ["Ti", 5.142, 3.058, 8.288], ["Si", 0.541, 4.452, 9.875], ["Si", 5.638, 4.344, 10.3], ["Ti", 1.037, 1.973, 10.378], ["Ti", 3.008, 4.37, 10.386], ["Si", 6.327, 1.719, 10.384], ["Si", 3.77, 1.923, 10.39], ["Cl", 7.713, 3.472, 11.603], ["Si", 2.134, 0.767, 12.484], ["Si", 4.47, 3.214, 12.497], ["Ti", 5.149, 0.778, 12.53], ["Si", 2.042, 3.206, 12.562], ["Si", 7.763, 0.975, 12.88], ["Si", 6.021, 2.229, 14.507], ["Si", 6.653, 4.557, 14.534], ["Ti", 3.185, 2.034, 14.549], ["Si", 3.843, 4.498, 14.567], ["Ti", 1.171, 4.556, 14.654], ["Si", 0.531, 2.139, 14.709], ["Ti", 5.311, 0.81, 16.565], ["Ti", 7.324, 3.263, 16.609], ["Si", 4.564, 3.245, 16.61], ["Si", 2.517, 0.807, 16.677], ["Si", 8.073, 0.816, 16.681], ["Si", 1.918, 3.252, 16.691], ["Si", 6.021, 4.436, 18.702], ["Si", 6.631, 1.99, 18.716], ["Si", 3.974, 1.963, 18.727], ["Ti", 3.253, 4.407, 18.73], ["Ti", 1.19, 1.966, 18.747], ["Si", 0.473, 4.411, 18.753], ["Ti", 5.3, 3.147, 20.795], ["Ti", 7.352, 0.702, 20.798], ["Si", 4.579, 0.702, 20.811], ["Si", 8.074, 3.142, 20.817], ["Si", 2.522, 3.137, 20.814], ["Si", 1.907, 0.692, 20.819], ["Ti", 3.247, 1.864, 22.895], ["Ti", 1.184, 4.304, 22.894], ["Si", 3.96, 4.306, 22.895], ["Si", 6.639, 4.315, 22.889], ["Si", 0.471, 1.863, 22.896], ["Si", 6.017, 1.872, 22.887]], "upper_crystal": {"fills_the_heights_above_A": 23.931, "vectors_A": [[0.0, -4.885, 0.0], [8.228, 0.0, 0.0], [-4.114, 1.1688, 2.0841]], "atoms_A": [["Ti", -0.872, -1.85, 24.973], ["Ti", 1.185, -0.576, 22.889], ["Si", 4.579, 0.698, 20.805], ["Si", 1.905, 0.698, 20.805], ["Si", 3.962, -0.576, 22.889], ["Si", -1.592, -0.576, 22.889]]}}, "run_times": ["r²SCAN relaxation between two leads, in our DFT code (90 atoms): 9 s on one H200.", "r²SCAN relaxation of a bicrystal and its third vector, in our DFT code, 4 runs (84 to 168 atoms): 26 to 110 s each on 32 vCPUs (AMD EPYC, Intel Xeon).", "r²SCAN relaxation between two leads, in our DFT code, 2 runs (90 to 180 atoms): 138 to 251 s each on 32 vCPUs (AMD EPYC 9755).", "r²SCAN transmission in our DFT code, 3 runs (138 to 276 atoms): 451 to 4,197 s each on 32 vCPUs (AMD EPYC, Intel Xeon).", "PBEsol transmission in our DFT code, 3 runs (138 to 276 atoms): 826 to 3,055 s each on 32 vCPUs (AMD EPYC 9755, Intel Xeon).", "LAK transmission in our DFT code, 2 runs (138 to 276 atoms): 4,846 to 19,990 s each on 32 vCPUs (AMD EPYC 9755, Intel Xeon).", "LAK transmission in our DFT code (138 atoms): 87 s on one H100."]}